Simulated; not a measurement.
{"formula": "BaCo2(PO4)2", "space_group": "R-3", "property": "effective masses", "method": {"name": "r²SCAN+U without spin–orbit coupling or phonons, as the bare bands' conductivity masses, averaged over each edge's carriers at 300 K", "program": "The DFT code and BoltzTraP2 26.3.1"}, "notes": ["A carrier's mass is the harmonic mean over directions.", "The distance to the next band is the least at one k-point, among the states within 0.1 eV of the edge.", "A density-of-states mass is that of one band with both spins which would hold as many carriers.", "The moments are held in their order, which a real crystal may have lost at 300 K. Another order, even of nearly the same energy, can halve or double a heavy mass.", "Values are capped at 50 mₑ. A heavier mass is only rough, and the interpolation's noise can make it far too light.", "These masses can depend strongly on the U, and with the same U two codes differed by a quarter in one of our tests. Real carriers in such a crystal may hop as small polarons, which are left out.", "Coordinates of k are in the reciprocal axes of the conventional cell.", "The remaining notes are on the crystal's structure and ground state.", "In our tests on oxides, the gap in r²SCAN with a U missed measured ones by 0.5 eV on average, and was about as often too wide as too narrow.", "r²SCAN+U can choose the wrong magnetic order, or give one to a crystal that really has none."], "caution": "Some of these results are doubtful; see the notes after them.", "structure": {"cell": {"a": 4.86, "c": 23.265}, "sites": [["Ba", "3a", 0, 0, 0], ["Co", "6c", 0, 0, 0.1703], ["P", "6c", 0, 0, 0.4256], ["O", "6c", 0, 0, 0.3605], ["O", "18f", 0.0116, 0.309, 0.5526]], "relaxed_in": "r²SCAN+U (U = 2.3 eV on Co)", "starting_structure": "a measured one from the Crystallography Open Database"}, "values": {"electron_mass_mₑ": 6.6, "electron_masses_by_direction_mₑ": {"in the ab plane": 4.5, "along c": "over 50"}, "electron_density_of_states_mass_mₑ": 4.2, "effective_density_of_conduction_states_at_300_K_per_cm3": 2.1e+20, "conduction_bottom_at": "Γ", "distance_to_the_next_conduction_band_of_its_spin_eV": 0.36, "distance_to_the_conduction_bottom_of_the_other_spin_eV": 1.77, "hole_mass_mₑ": 7.4, "hole_masses_by_direction_mₑ": {"in the ab plane": 5.0, "along c": "over 50"}, "hole_density_of_states_mass_mₑ": 9.1, "effective_density_of_valence_states_at_300_K_per_cm3": 6.9e+20, "valence_top_at": "near k = (0.33, 0.33, 0)", "distance_to_the_next_valence_band_of_its_spin_eV": 0.5, "distance_to_the_valence_top_of_the_other_spin_eV": 0.35}, "ground_state": {"method": "r²SCAN+U", "program": "dft", "energy_above_hull_meV_per_atom": 0, "magnetic_order": "ferromagnetic", "kind_of_order_is_decided_in_this_method": false}, "notes_on_the_results": {"notes": ["Electrons, whose edge lies at Γ: 4.45 mₑ in the ab plane and 240 along c, with a harmonic mean of 6.61. Their density-of-states mass, that of one band with both spins which would hold as many carriers as all their valleys do, is 4.15 mₑ. At the edge's own wavevector, the next band of its spin lies 0.55 eV higher. Among the states within 0.1 eV of the edge, that vertical distance falls to about 0.36 eV. The other spin's edge lies about 1.77 eV higher.", "Holes, whose edge lies at a point near k = (0.33, 0.33, 0): 4.96 mₑ in the ab plane and 4900 along c, with a harmonic mean of 7.44. Their density-of-states mass, that of one band with both spins which would hold as many carriers as all their valleys do, is 9.13 mₑ. At the edge's own wavevector, the next band of its spin lies 0.68 eV lower. Among the states within 0.1 eV of the edge, that vertical distance falls to about 0.50 eV. The other spin's edge lies about 0.35 eV lower.", "The remaining notes are on the crystal's structure and ground state.", "The magnetic order is undecided, since the lowest states are too close to rank with confidence."], "on_the_method": {"known_error": "We have no test on magnets or on bands as narrow as its electrons' and holes', whose masses depend strongly on the functional and the U, and whose real carriers often hop as small polarons."}}, "run_times": {"this_property": ["r²SCAN+U single point with band energies, 5 runs (13 atoms, 256 k-points, spin-polarised): from 11 s (bands at 68 k-points) to 39 s (bands at 320 k-points) on 16 vCPUs, summing to 1.8 min.", "BoltzTraP2, band interpolation and Boltzmann transport (13 atoms, 4 bands, 320 irreducible k-points): 5 s on 4 vCPUs (AMD EPYC).", "Together these used 29 vCPU-minutes."]}}